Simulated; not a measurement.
{"formula": "RbCO", "space_group": "I4/mmm", "property": "spin–orbit splittings at the band edges", "method": {"name": "r²SCAN with spin–orbit coupling", "program": "dft", "known_error": "In our tests on 11 semiconductors with no atom heavier than tellurium, r²SCAN's split-off energies were typically 5% under the measured ones (in Carrier and Wei, arXiv:cond-mat/0403409), while its gaps are usually too narrow, and its spin splittings have had only one test against measurement (Sakano et al., arXiv:1205.3005)."}, "notes": ["The bands, and so the gap, were made self-consistent with spin–orbit coupling, with no atom moved.", "The crystal has an inversion, which with time reversal keeps every level twofold, so no band's spins are split.", "Coordinates of k are in the reciprocal axes of the conventional cell.", "The remaining notes are on the crystal's structure and ground state.", "The gap in r²SCAN is typically 20 to 30% too narrow, by our tests."], "values": {"r²SCAN_gap_without_the_coupling_eV": 2.76, "r²SCAN_gap_with_the_coupling_eV": 2.76, "valence_top_at": "near k = (0.33, 0, 0)", "conduction_bottom_at": "Γ", "valence_spin_splitting_meV": 0, "valence_spin_splitting_coefficient_α_eV_Å": 0, "conduction_spin_splitting_meV": 0, "conduction_spin_splitting_coefficient_α_eV_Å": 0}, "structure": {"cell": {"a": 4.126, "c": 12.999}, "sites": [["Rb", "4e", 0, 0, 0.1388], ["C", "4e", 0, 0, 0.4526], ["O", "4e", 0, 0, 0.3529]], "relaxed_in": "r²SCAN", "starting_structure": "a calculated one from the Materials Cloud three-dimensional crystals database, as copied in the data set Massive Atomic Diversity"}, "ground_state": {"method": "r²SCAN", "program": "dft", "energy_above_hull_meV_per_atom": 353, "magnetic_order": "none"}, "notes_on_the_results": {"notes": ["Without the coupling, neither edge is a threefold level that lies clear of the other bands, so no split-off energy is given."]}, "run_times": {"this_property": ["r²SCAN+SOC single point with band energies (6 atoms, 100 k-points, with a search for the band edges over many further k-points): 6 s on 16 vCPUs (AMD EPYC)."]}}